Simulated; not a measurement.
{"formula": "Am(SO4)(OH)", "space_group": "P2_1/c", "property": "electric field gradients and quadrupole couplings", "method": {"name": "r²SCAN", "program": "dft", "known_error": "In our tests on 74 crystals, none a known magnet or with a U, 83 quadrupole couplings lay typically 10% from the measured ones, but small ones can be far off, and in four salts with nearly degenerate d orbitals Fe's Mössbauer splittings were mostly 1.6 to 3 times too large."}, "notes": ["The gradients are for atoms at rest. Vzz is the tensor's principal value of largest size. A coupling is the size of eQVzz/h, for the isotope's tabulated quadrupole moment Q (Stone, IAEA, INDC(NDS)-0833, 2021). A site's number counts its element's sites in the structure's order.", "Spin–orbit coupling is left out, which can move the gradients at and beside Am. In our tests it moved some heavy elements' by next to nothing, and Bi's in Bi₂Se₃ by over half.", "The gradients are those of the magnetic state, whose order, uneven filling of the orbitals or slight distortion can give a site a gradient or an asymmetry that the structure's symmetry forbids. Where it makes a site's atoms differ, the largest is given. An NQR line leaves out the hyperfine field of that order, which would split it.", "Our tests had no ²H. Where water or a CH₃, NH₃ or NH₄ group turns, a measured coupling is an average, and can be far smaller.", "The remaining notes are on the crystal's structure and ground state.", "Nearly all the compounds of Am from which the hull is built are copies of like elements' compounds, so a missing competing phase is likelier than usual.", "A partly filled 5f shell has several states in r²SCAN, and a calculation can end in one that is up to 0.1 eV per atom above the lowest, with another gap and another ranking of the magnetic orders. In our tests against measurement, r²SCAN bound trivalent americium too weakly, by about 0.8 eV for each Am atom, and tetravalent by 0.4. So it can make americium divalent where it really isn't.", "The ground state's moments on americium are the spins alone, without the orbital moments that spin–orbit coupling brings. In trivalent americium, the usual kind, the orbital moment cancels the spin, so americium may really have no moment.", "r²SCAN puts the filled 5f levels of americium too high and the empty ones too low, so the real gap may be much wider than r²SCAN's, as it was by 1.5 to 2 eV in our tests of three dioxides.", "The ground state's two gaps alone don't show whether spin–orbit coupling has inverted the bands.", "With spin–orbit coupling a gap in r²SCAN is usually too narrow, unless the bands are inverted, so it needn't be nearer the real one than the gap without.", "r²SCAN can choose the wrong magnetic order, or give one to a crystal that really has none."], "caution": "The crystal's structure or ground state is in some doubt; see the notes after the results.", "values": {"sites": {"Am": {"Vzz_1e21_V_per_m2": null}, "H": {"Vzz_1e21_V_per_m2": 4.06, "asymmetry": 0.02, "isotope": "2H", "quadrupole_coupling_size_MHz": 0.281, "highest_NQR_line_MHz": 0.212}, "S": {"Vzz_1e21_V_per_m2": 1.5, "asymmetry": 0.47, "isotope": "33S", "quadrupole_coupling_size_MHz": 2.52, "highest_NQR_line_MHz": 1.31}, "O1": {"Vzz_1e21_V_per_m2": 13.6, "asymmetry": 0.29, "Vzz_axis": "towards a neighbouring S", "isotope": "17O", "quadrupole_coupling_size_MHz": 8.44, "highest_NQR_line_MHz": 2.49}, "O2": {"Vzz_1e21_V_per_m2": 13.6, "asymmetry": 0.02, "Vzz_axis": "towards a neighbouring S", "isotope": "17O", "quadrupole_coupling_size_MHz": 8.41, "highest_NQR_line_MHz": 2.52}, "O3": {"Vzz_1e21_V_per_m2": 11.0, "asymmetry": 0.17, "Vzz_axis": "towards a neighbouring H", "isotope": "17O", "quadrupole_coupling_size_MHz": 6.82, "highest_NQR_line_MHz": 2.03}, "O4": {"Vzz_1e21_V_per_m2": 13.2, "asymmetry": 0.07, "Vzz_axis": "towards a neighbouring S", "isotope": "17O", "quadrupole_coupling_size_MHz": 8.17, "highest_NQR_line_MHz": 2.45}, "O5": {"Vzz_1e21_V_per_m2": 13.6, "asymmetry": 0.16, "Vzz_axis": "towards a neighbouring S", "isotope": "17O", "quadrupole_coupling_size_MHz": 8.41, "highest_NQR_line_MHz": 2.51}}}, "structure": {"cell": {"a": 4.499, "b": 12.495, "c": 7.024, "beta": 111.27}, "sites": [["Am", "4e", 0.1614, 0.0651, 0.3027], ["H", "4e", 0.201, 0.6526, 0.9666], ["S", "4e", 0.4071, 0.1454, 0.8895], ["O", "4e", 0.1986, 0.0685, 0.9498], ["O", "4e", 0.2309, 0.2458, 0.8219], ["O", "4e", 0.2242, 0.5839, 0.0351], ["O", "4e", 0.3027, 0.665, 0.4333], ["O", "4e", 0.4771, 0.0973, 0.7186]], "relaxed_in": "r²SCAN", "starting_structure": "a guess, made by putting other elements into another crystal's structure, with its cell estimated from like compounds, by learned potentials and a fit to DFT's volumes"}, "ground_state": {"method": "r²SCAN", "program": "dft", "energy_above_hull_meV_per_atom": 0, "magnetic_order": "ferromagnetic", "kind_of_order_is_decided_in_this_method": false}, "notes_on_the_results": {"notes": ["In 10²¹ V/m², Vzz comes out as −14.8 (asymmetry 0.57) at Am. That isn't given as a value, since the f shell may be partly filled, and this calculation can't be relied on for which of its orbitals are filled.", "By Löwdin's projections, O1's p orbital along the axis of Vzz holds 1.43 electrons, and the two across it 1.77 each on average; O2's p orbital along the axis of Vzz holds 1.44 electrons, and the two across it 1.77 each on average; O5's p orbital along the axis of Vzz holds 1.43 electrons, and the two across it 1.78 each on average. These counts move charge from anions to cations, so they compare only between sites with like neighbours, and to about 0.03 electron. In our tests such counts followed large changes of a gradient, but not always those of about 10%.", "The remaining notes are on the crystal's structure and ground state.", "The magnetic order is undecided, since the lowest states are too close to rank with confidence.", "The gap depends on the order: in r²SCAN and on the same k-points, another state, with opposed spins and no net moment, has a gap that is 0.13 eV wider."]}, "run_times": {"this_property": ["r²SCAN single point with electric field gradients (32 atoms, 96 k-points, spin-polarised): 96 s on 16 vCPUs (Intel Xeon).", "r²SCAN single point (32 atoms, 96 k-points, spin-polarised): 2.8 min on 16 vCPUs (Intel Xeon).", "Together these used 71 vCPU-minutes."]}}